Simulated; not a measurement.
{"material": "amorphous Si₄₅Al₃₂P₂₃ oxide", "nominal_atomic_percent": {"Al": 10.83, "O": 66.16, "P": 7.78, "Si": 15.23}, "how_its_cells_were_made": "The learned potential PET-MAD-S 1.6 cooled 6 melts of about 98 atoms (starting temperature 4000 to 4500 K) at 89 to 99 K/ps, with its pressure corrected to DFT's, to 45% of their starting temperature, and then to 300 K in a few ps. VASP, in r²SCAN+rVV10 without spin, then relaxed each glass's atoms and volume at 0 K. Springs kept the hot anions from pairing. So fast a quench leaves more disorder than a real glass has, and the composition may really crystallise or unmix.", "cell": "Number 5 of 6. One cell's values scatter about the glass's.", "atoms_in_the_cell": {"Al": 10, "O": 65, "P": 8, "Si": 15}, "structure": {"method": "A learned potential's quench, last relaxed in r²SCAN+rVV10 by our DFT code.", "cubic_cell_side_angstrom": 10.837, "positions_angstrom": {"Al": [[0.68, 4.05, 8.21], [10.7, 4.36, 3.19], [2.21, 10.14, 1.84], [9.38, 1.87, 7.5], [9.67, 8.8, 9.47], [6.44, 4.05, 9.06], [6.89, 5.65, 2.34], [6.98, 6.59, 5.53], [5.97, 6.92, 10.21], [3.4, 1.91, 1.59]], "O": [[5.43, 2.62, 8.69], [8.33, 3.65, 5.2], [6.1, 8.27, 9.15], [1.05, 7.06, 2.79], [10.52, 2.65, 3.45], [5.71, 5.18, 5.91], [2.25, 7.79, 7.72], [1.91, 7.16, 5.23], [6.32, 10.36, 2.71], [2.61, 6.81, 10.08], [9.98, 8.61, 3.63], [1.75, 2.1, 4.99], [7.53, 3.91, 7.72], [0.42, 4.4, 1.45], [2.43, 8.52, 1.08], [0.97, 9.55, 6.31], [0.82, 5.73, 8.37], [6.59, 8.01, 6.46], [7.27, 6.49, 0.74], [7.42, 10.15, 8.01], [4.9, 3.98, 3.84], [1.87, 1.25, 2.51], [7.6, 1.59, 3.9], [8.13, 1.44, 6.3], [3.81, 3.49, 6.0], [6.34, 0.57, 9.93], [3.39, 9.17, 5.7], [8.66, 7.4, 9.63], [8.49, 5.99, 6.27], [9.49, 2.85, 0.67], [3.37, 5.9, 3.31], [4.6, 1.47, 2.76], [5.22, 5.21, 1.79], [1.19, 4.82, 4.21], [8.49, 10.06, 10.28], [8.94, 10.58, 2.58], [1.9, 3.05, 7.54], [9.52, 5.19, 10.67], [9.96, 9.73, 8.08], [0.41, 8.07, 9.69], [9.68, 7.46, 1.27], [9.95, 3.65, 7.29], [3.58, 9.93, 2.91], [0.0, 1.09, 7.1], [0.39, 3.52, 9.9], [3.34, 0.92, 6.59], [8.53, 1.36, 8.95], [4.66, 7.5, 0.44], [0.05, 0.16, 4.1], [5.15, 0.03, 4.9], [3.47, 9.15, 9.79], [6.88, 6.49, 3.81], [0.42, 9.9, 1.91], [3.2, 3.69, 2.01], [6.06, 2.66, 5.53], [9.66, 5.81, 3.29], [7.17, 3.49, 10.51], [5.69, 5.53, 9.3], [4.62, 2.12, 0.21], [1.56, 10.64, 8.75], [7.73, 4.1, 2.2], [7.46, 1.53, 1.37], [3.97, 0.74, 9.12], [2.62, 0.36, 0.42], [5.06, 9.97, 7.41]], "P": [[10.28, 10.02, 3.05], [7.58, 2.32, 5.22], [7.74, 0.1, 9.29], [4.11, 4.71, 2.65], [5.1, 1.58, 9.73], [3.3, 7.98, 10.83], [5.12, 3.92, 5.38], [10.43, 3.99, 0.26]], "Si": [[0.87, 1.62, 3.74], [6.27, 8.93, 7.73], [7.52, 0.56, 2.61], [2.81, 10.63, 9.73], [4.23, 10.47, 6.15], [0.43, 10.45, 7.55], [10.27, 7.18, 2.75], [1.86, 6.23, 3.93], [1.42, 7.09, 8.93], [8.81, 6.64, 0.17], [7.86, 3.06, 1.0], [2.61, 2.34, 6.33], [2.11, 8.4, 6.25], [8.6, 4.48, 6.71], [4.83, 10.82, 3.3]]}}, "density": {"method": "The volume that VASP's r²SCAN+rVV10 gave after the learned potential's quench.", "known_error": "It was 4% from the measured density (root mean square) in 45 oxide glasses and dense films.", "g_per_cm3": 2.58}, "thermal_conductivity": {"method": "Calculated by the harmonic theory of Allen and Feldman, in r²SCAN+rVV10 without spin, by our plane-wave PAW DFT code. That relaxed the cell's atoms again at its volume, to 0.003 eV/Å, and found its force constants by perturbation theory, at 500 eV and Γ. They were interpolated to 4×4×4 wavevectors, with the long-ranged forces of the Born charges. A mode's diffusivity sums its couplings to the others by the heat flux, and we gave that sum's delta function a Gaussian's standard deviation of 1.6 meV, which is four spacings of the lower half of the modes. The modes have Bose–Einstein statistics, and the structure is frozen at every temperature. Anharmonicity, the long free paths of sound waves, any electrons' heat and a film's interfaces are left out.", "known_error": "It usually reads low, and it failed its check on films. For about 55 bulk oxide glasses at room temperature, it gave a median 0.8 of the measured value, and 0.65 to 1.1 for eight in ten. About a quarter of those were measured as diffusivities, which we multiplied by our own heat capacities. For 19 oxide and nitride films the median was 0.8 too, but that range was 0.5 to 1.6, and it predicted the changes between one laboratory's films no better than assuming none. In–Zn and In–Ga–Zn oxides read 0.45 to 0.75, and no oxide of Hf or Zr could be checked. Other temperatures are nearly unchecked, and the cold values can be much lower still, as Si₃N₄'s was at 100 K.", "at_300_k_w_per_m_k": 0.988, "along_x_y_and_z_at_300_k_w_per_m_k": [1.07, 1.01, 0.884], "by_temperature_w_per_m_k": {"100 K": 0.479, "150 K": 0.674, "200 K": 0.811, "250 K": 0.912, "300 K": 0.988, "400 K": 1.09, "500 K": 1.16, "600 K": 1.2}}, "dielectric_response": {"method": "Perturbation theory in r²SCAN+rVV10 by our DFT code, on a shifted 2×2×2 mesh, with the ions' part from the harmonic modes at Γ. One soft mode can dominate that part in a cell.", "known_error": "These weren't themselves checked against measurements. In 356 oxide cells both constants were a median 2% above those of a method in VASP, whose static constant erred by about 25% against measured oxides. That one was 1.6 to 1.8 times too high for five of nine films with much La or Zr, and only 0.4 to 0.6 of the four highest measured constants, those of Nb₂O₅, SrTa₂O₆, LaLuO₃ and a bismuth borate.", "electronic_dielectric_constant": 2.37, "static_dielectric_constant": 4.88, "mean_born_charges_e": {"Al": 2.78, "O": -1.62, "P": 3.61, "Si": 3.24}}, "run_times": ["r²SCAN+rVV10 relaxation, perturbation theory with a field and Allen–Feldman sums in our DFT code (98 atoms): 385 s on 16 vCPUs (AMD EPYC)."]}